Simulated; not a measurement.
{"formula": "AgF2", "space_group": "Pbcn", "property": "orbital make-up of the electronic states", "method": {"name": "r²SCAN+rVV10, with Löwdin's projections of the states", "program": "our DFT code", "known_error": "In our tests on 61 crystals, our DFT code and VASP agreed within 0.05 eV on a centre and 1 point on a share nine times in ten, but another choice of orbitals often changes a share by 10 to 60% of itself, and typically moves a centre by 0.1 eV, or by 0.3 for an early metal's d and 0.7 for a metal's p."}, "notes": ["Our DFT code projects the states on free atoms' orbitals, made orthogonal by Löwdin's method, and our own script averages over energy, so counts and shares are approximate.", "A shell's centre is the mean energy of the middle 80% of its filled states, over all its element's atoms, and its marks are the means around their 10% and 90% points. Its count includes its share of the bonds, so a formally empty shell has one too.", "What a shell has below the lowest energy that is counted, as in the 2s bands of N, O and F, is left out, so its count can be short.", "Energies are from the valence-band top, and states are counted down to −12 eV. A shell may have gaps between its marks, so its centre is a mean and needn't be a level. Weight in a distant band can pull a mark far out, and the centre too.", "The shares of the highest filled and the lowest empty state are means over any states that are degenerate with them. Those within 0.3 eV can differ, since a flatter band nearby can outweigh that state.", "The rest of the states lies in shells that aren't named, such as most elements' outer s, or in no orbital, as between the atoms. Most metals' empty p shells aren't projected on, so their neighbours' counts and shares take in part of that weight.", "The remaining notes are on the crystal's structure and ground state.", "Without a U, the gap in r²SCAN+rVV10 of a compound with moments on an open d shell can be several times too narrow.", "r²SCAN+rVV10 can choose the wrong magnetic order, or give one to a crystal that really has none."], "caution": "The crystal's structure or ground state is in some doubt; see the notes after the results.", "structure": {"cell": {"a": 5.451, "b": 9.987, "c": 5.693}, "sites": [["Ag", "8d", 0.1975, 0.1299, 0.0451], ["F", "4c", 0, 0.2737, 0.25], ["F", "4c", 0, 0.7997, 0.25], ["F", "8d", 0.2145, 0.4533, 0.8704]], "relaxed_in": "r²SCAN+rVV10", "starting_structure": "a calculated one from the Materials Cloud three-dimensional crystals database, as copied in the data set Massive Atomic Diversity"}, "values": {"filled_shells": {"Ag 4d": {"electrons_per_atom": 9.3, "centre_eV": -2.38, "lower_mark_eV": -5.0, "upper_mark_eV": -0.8}, "F 2p": {"electrons_per_atom": 5.6, "centre_eV": -3.29, "lower_mark_eV": -5.3, "upper_mark_eV": -0.9}}, "shares_within_0.3_eV_of_the_valence_band_top_percent": {"Ag 4d": 50, "F 2p": 48, "the rest": 3}, "shares_within_0.3_eV_of_the_conduction_band_bottom_percent": {"Ag 4d": 59, "F 2p": 38, "the rest": 3}, "shares_of_the_highest_filled_state_percent": {"Ag 4d": 50, "F 2p": 47, "the rest": 3}, "shares_of_the_lowest_empty_state_percent": {"Ag 4d": 61, "F 2p": 36, "the rest": 3}}, "ground_state": {"method": "r²SCAN+rVV10", "program": "our DFT code", "energy_above_hull_meV_per_atom": 47, "magnetic_order": "antiferromagnetic"}, "notes_on_the_results": {"notes": ["The remaining notes are on the crystal's structure and ground state.", "The crystal's relaxation moved far from the starting structure.", "The crystal lies 47 meV per atom above another structure of this formula, a measured one (COD 1509321) in space group Pbca."]}, "run_times": {"this_property": ["Our DFT code, r²SCAN+rVV10 single point with density of states (24 atoms, 90 k-points, 600-point k-mesh for the density of states, spin-polarised): 2.4 min on 16 vCPUs (AMD EPYC)."]}}